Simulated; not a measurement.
{"formula": "CsNO3", "space_group": "P3_1", "property": "band gap", "method": {"name": "HSE06, without phonons or spin–orbit coupling, but for the values that name the coupling", "program": "dft", "known_error": "In our tests on crystals other than halides to which it gave 4 to 6 eV, HSE06 missed 14 measured band gaps by 0.4 eV on average, nearly always too narrow, and 28 edges of absorption by as much, either way."}, "notes": ["The nitrate ion also absorbs light near 4.1 eV, by an excitation within the ion, which a band gap leaves out (in water at 303 nm: Holliman et al., 2017, Sci. Rep. 7, 11105)."], "values": {"band_gap_eV": 5.49, "gap_type": "direct", "valence_top_at": "L", "conduction_bottom_at": "L", "least_direct_gap_eV": 5.49, "band_gap_with_spin_orbit_eV": 5.49}, "structure": {"cell": {"a": 10.881, "c": 7.709}, "sites": [["Cs", "3a", 0.0988, 0.2208, 0], ["Cs", "3a", 0.1099, 0.5548, 0.3496], ["Cs", "3a", 0.4455, 0.2296, 0.3709], ["N", "3a", 0.0963, 0.8981, 0.1346], ["N", "3a", 0.1358, 0.5978, 0.8249], ["N", "3a", 0.4673, 0.2269, 0.9029], ["O", "3a", 0.0132, 0.2347, 0.4285], ["O", "3a", 0.0687, 0.8173, 0.2617], ["O", "3a", 0.0761, 0.4678, 0.7979], ["O", "3a", 0.1018, 0.6475, 0.9511], ["O", "3a", 0.1099, 0.1059, 0.3773], ["O", "3a", 0.2326, 0.6825, 0.7237], ["O", "3a", 0.4221, 0.3088, 0.9417], ["O", "3a", 0.4228, 0.1488, 0.7724], ["O", "3a", 0.5601, 0.2232, -0.0025]], "relaxed_in": "r²SCAN", "starting_structure": "a calculated one from the Materials Project"}, "ground_state": {"method": "r²SCAN", "program": "dft", "energy_above_hull_meV_per_atom": 0, "band_gap_eV": 3.99, "magnetic_order": "none"}, "notes_on_the_results": {"notes": ["The valence bands are as high at Γ, to within 0.01 eV.", "Spin–orbit coupling doesn't change the gap in r²SCAN on this structure, and so is taken not to change HSE06's."]}, "run_times": {"this_property": ["HSE06 single point with band energies (45 atoms, 9 k-points, bands at 3 k-points): 67 s on 16 vCPUs (AMD EPYC).", "r²SCAN+SOC single point with band energies (45 atoms, 12 k-points, with a search for the band edges over many further k-points): 2.0 min on 16 vCPUs (AMD EPYC).", "Together these used 50 vCPU-minutes.", "Of these, the runs added for a study of the band edges with spin–orbit coupling (methods run: r²SCAN+SOC) used 32 vCPU-minutes.", "A calculation may also rest on runs that weren't added for it."]}}